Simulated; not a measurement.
{"material": "amorphous SiO₂/largely crystalline HfO₂ with an oxide layer of 75% Pb and 25% Ce", "family": "dipole layers between amorphous silica and largely crystalline hafnia", "design": {"dopant": "Pb", "codopant": "Ce", "share": 25}, "added_cations_1e14_per_cm2": {"Ce": 1.81, "Pb": 5.44}, "method": "Learned potentials made this structure. NEP89 quenched the two films, and PET-MAD relaxed them, and then, with every mass set to 25 u, melted the middle of the stack at 5000 K, held it at 3200 K for 4.5 ps, cooled it to 1400 K in 9 ps and then to 100 K, and relaxed it. r²SCAN at 500 eV (PAW, Γ point, dipole correction) then relaxed it for up to 12 steps, towards 0.12 eV/Å. Atoms tagged 0 stayed where the potentials put them, and those tagged 2 moved as one body. The undoped stacks' and crystalline oxides' values were calculated beforehand in the DFT code, with the same PAW files. A threshold shift is the vacuum step of a blank, which is the same stack with a layer of HfO₂, less this stack's.", "check_against_measurements": "This method missed its check: for six elements, differences between mean shifts were 0.32 V off, where 0.25 was allowed and predicting no change gives 0.44. That supports a large change's direction, and not its size. The other quantities are unchecked. No measured shift was compared for Ce. No measured shift was compared for Pb.", "limits": "There is no silicon channel, gate metal or fixed charge, and the layer was put at the interface by hand. The potentials have no explicit long-range electrostatics. PET-MAD's energies favour large dipoles more than r²SCAN's do, so it probably exaggerates differences between layers. The slab's free faces can set its gap. The melt's height is fixed by an assumed volume for each oxide, which the added thickness mostly repeats.", "note": "This is one small glass. Its step scatters from glass to glass by 0.6 to 1.2 V, depending on the layer, so only the mean of many is a prediction. A state's shares are as the DFT code divides it among the atoms, and another division would give other shares.", "zero_of_the_shifts": "The blank only adds HfO₂ to HfO₂, which should shift nothing, yet its vacuum step lies 0.26 ± 0.05 V from that of the stack with no layer, for an unknown cause. So the zero of these shifts is unsure by about that much, and those from the blank were mostly more negative than the measured ones.", "threshold_shift_of_all_cells_V": {"mean": -0.707, "standard_error": 0.065, "cells": 122, "mean_from_the_stack_with_no_layer": -0.448}, "r2SCAN": {"vacuum_step_hafnia_less_silica_eV": -0.464, "slab_gap_eV": 1.387, "highest_filled_state_shares": {"Si": 0.0, "O": 0.96, "Hf": 0.04, "Pb": 0.0, "Ce": 0.0}, "lowest_empty_state_shares": {"Si": 0.0, "O": 0.04, "Hf": 0.0, "Pb": 0.0, "Ce": 0.96}, "threshold_shift_V": -1.678, "largest_force_left_eV_per_angstrom": 0.058, "dopants": {"Ce": {"effective_coordination_number": 4.14, "oxygen_bond_angstrom": 2.214, "share_of_its_oxygens_on_Si": 0.0, "share_of_its_oxygens_on_Hf": 1.0}, "Pb": {"effective_coordination_number": 3.33, "oxygen_bond_angstrom": 2.345, "share_of_its_oxygens_on_Si": 0.56, "share_of_its_oxygens_on_Hf": 0.61}}, "Si_O_Si_bridges": 41, "oxygens_on_one_Si": 14, "O_O_bonds": 0}, "structure_from_the_learned_potentials": {"cell_angstrom": [10.5, 10.5, 30.0], "elements": "Si Si O O O Si O Si Si O O Si O O Si O O O O O O Si O O Si Si Si Si O O O Si O O O O Si O Si O O O O O Si O O O Si O O Si O Si O O Si O O O Si O Si O O O O O Si O Si O Hf O Hf O O O O O O O O O Hf Hf Hf Hf O O O O O O O Hf Hf Hf O O O O O Hf Hf O O O O Hf O Hf O O O Hf O Hf Hf O Hf O O Hf O O O O Hf Hf Hf O Hf O O O O O Hf O Hf O O O Pb Pb O O O O O Pb Pb Pb O O O O Ce O Pb Ce", "tags": "110100111011100001001011010000100110001000000011011111000101111100111011111111111121212121222112112221222221222212122122121212212121112121111222111111111111111111", "positions_angstrom": [[9.152, 7.207, 12.698], [5.727, 7.521, 9.62], [6.332, 1.3, 5.291], [1.026, 3.936, 13.574], [5.314, 8.679, 8.498], [4.929, 1.329, 6.144], [4.081, 1.716, 12.076], [7.303, 3.311, 10.334], [1.444, 0.389, 14.979], [9.841, 3.925, 7.018], [5.84, 2.557, 10.122], [7.871, 0.946, 12.024], [10.423, 4.41, 11.138], [1.359, 10.039, 5.537], [8.41, 9.022, 7.485], [3.289, 8.158, 5.718], [5.456, 6.79, 6.514], [9.086, 7.634, 11.134], [3.045, 9.826, 7.73], [9.927, 9.384, 7.056], [4.448, 6.592, 10.11], [8.284, 3.799, 7.479], [2.114, 2.984, 11.136], [8.091, 1.314, 13.537], [10.483, 0.13, 6.182], [9.535, 8.899, 15.143], [7.74, 1.018, 6.065], [6.879, 6.454, 7.208], [4.402, 2.863, 6.224], [0.426, 1.409, 7.053], [8.614, 10.11, 11.463], [3.821, 6.833, 6.497], [3.861, 0.31, 5.454], [8.848, 4.104, 13.152], [3.329, 3.308, 14.822], [8.003, 7.577, 6.88], [0.567, 2.962, 7.444], [3.082, 6.84, 7.975], [1.165, 3.903, 10.247], [7.867, 2.301, 7.052], [8.279, 9.181, 9.077], [9.19, 0.723, 5.311], [6.716, 6.516, 8.828], [3.444, 5.372, 5.87], [4.472, 10.071, 8.504], [1.948, 3.514, 6.87], [6.354, 4.164, 13.805], [4.344, 0.209, 9.995], [2.856, 9.693, 6.1], [9.381, 8.516, 13.59], [8.248, 2.184, 11.01], [3.383, 5.779, 9.144], [6.554, 8.274, 10.792], [4.118, 3.291, 16.269], [8.104, 3.951, 9.071], [0.556, 2.949, 9.062], [3.469, 4.04, 6.82], [1.569, 0.558, 13.414], [7.447, 10.14, 6.847], [5.247, 4.396, 16.595], [7.41, 4.868, 12.837], [0.853, 1.722, 15.723], [10.344, 4.621, 12.741], [7.747, 6.446, 13.046], [3.98, 4.497, 8.325], [5.157, 0.792, 7.678], [2.038, 5.256, 9.862], [6.324, 0.516, 11.707], [5.152, 1.305, 10.952], [7.414, 4.981, 6.784], [8.113, 8.822, 10.63], [10.397, 6.224, 12.978], [9.816, 5.783, 17.026], [8.908, 0.285, 20.555], [7.612, 1.987, 20.43], [9.299, 7.578, 16.092], [7.267, 1.7, 18.417], [6.328, 0.208, 20.17], [7.908, 3.906, 19.784], [0.669, 1.814, 19.187], [5.915, 2.915, 21.124], [9.68, 4.234, 15.793], [2.438, 9.532, 24.701], [8.498, 9.373, 18.356], [2.436, 2.848, 23.175], [0.697, 3.778, 20.044], [5.935, 8.097, 23.181], [7.643, 9.179, 20.156], [4.186, 6.693, 22.695], [4.317, 2.386, 19.031], [9.438, 9.528, 24.706], [7.686, 9.215, 22.888], [2.435, 1.472, 24.648], [9.196, 7.976, 20.975], [0.433, 4.388, 18.145], [4.188, 0.182, 24.273], [1.189, 3.7, 15.564], [5.349, 0.792, 18.41], [2.436, 6.722, 24.65], [0.686, 9.215, 22.885], [0.689, 6.694, 22.694], [10.109, 5.505, 20.468], [0.686, 3.965, 22.882], [5.936, 2.849, 23.175], [7.687, 0.181, 24.274], [2.434, 4.28, 24.702], [7.685, 6.695, 22.695], [2.494, 5.032, 19.792], [4.185, 1.444, 22.691], [7.687, 5.432, 24.274], [0.689, 1.443, 22.69], [9.437, 2.848, 23.175], [8.328, 9.865, 15.632], [5.938, 4.276, 24.704], [6.18, 8.002, 21.126], [4.186, 5.432, 24.276], [7.688, 1.444, 22.691], [2.294, 5.628, 17.848], [0.687, 5.431, 24.273], [9.437, 6.719, 24.648], [0.321, 0.704, 20.725], [4.187, 3.966, 22.887], [0.785, 9.461, 19.929], [9.437, 8.098, 23.179], [2.773, 3.728, 17.124], [4.19, 9.218, 22.884], [9.436, 1.468, 24.644], [6.3, 7.115, 16.086], [2.438, 8.098, 23.178], [4.163, 3.722, 20.384], [0.687, 0.182, 24.271], [5.382, 5.39, 19.711], [7.257, 8.626, 16.89], [4.813, 1.84, 16.484], [5.936, 9.526, 24.709], [2.454, 7.804, 21.029], [9.437, 4.278, 24.702], [2.344, 2.904, 21.075], [5.928, 5.952, 17.591], [0.825, 7.013, 18.429], [0.581, 7.38, 20.407], [5.938, 1.466, 24.642], [7.687, 3.966, 22.885], [5.934, 6.717, 24.65], [3.733, 3.907, 12.689], [9.253, 0.906, 17.499], [9.637, 2.663, 21.083], [1.304, 5.735, 16.08], [5.836, 10.002, 16.853], [6.488, 7.843, 18.726], [7.007, 4.593, 11.287], [1.912, 0.764, 11.323], [4.854, 0.21, 14.888], [2.059, 9.472, 17.88], [2.832, 10.428, 15.706], [3.936, 6.783, 17.898], [0.429, 9.653, 15.424], [4.022, 9.721, 18.978], [4.39, 7.718, 19.997], [8.009, 5.8, 17.944], [7.696, 2.841, 15.103], [7.82, 5.704, 20.435]]}, "structure_after_r2SCAN": {"cell_angstrom": [10.5, 10.5, 30.0], "elements": "Si Si O O O Si O Si Si O O Si O O Si O O O O O O Si O O Si Si Si Si O O O Si O O O O Si O Si O O O O O Si O O O Si O O Si O Si O O Si O O O Si O Si O O O O O Si O Si O Hf O Hf O O O O O O O O O Hf Hf Hf Hf O O O O O O O Hf Hf Hf O O O O O Hf Hf O O O O Hf O Hf O O O Hf O Hf Hf O Hf O O Hf O O O O Hf Hf Hf O Hf O O O O O Hf O Hf O O O Pb Pb O O O O O Pb Pb Pb O O O O Ce O Pb Ce", "tags": "110100111011100001001011010000100110001000000011011111000101111100111011111111111121212121222112112221222221222212122122121212212121112121111222111111111111111111", "positions_angstrom": [[8.978, 7.14, 12.798], [5.712, 7.514, 9.616], [6.332, 1.3, 5.291], [0.941, 3.924, 13.699], [5.314, 8.679, 8.498], [4.929, 1.329, 6.144], [4.089, 1.663, 12.109], [7.315, 3.262, 10.324], [1.273, 0.254, 15.197], [9.841, 3.925, 7.018], [5.859, 2.492, 10.112], [7.926, 0.916, 12.033], [10.436, 4.382, 11.205], [1.359, 10.039, 5.537], [8.41, 9.022, 7.485], [3.289, 8.158, 5.718], [5.456, 6.79, 6.514], [8.995, 7.588, 11.233], [3.045, 9.826, 7.73], [9.927, 9.384, 7.056], [4.436, 6.585, 10.106], [8.284, 3.799, 7.479], [2.096, 2.937, 11.204], [8.296, 1.238, 13.529], [10.483, 0.13, 6.182], [9.298, 8.753, 15.341], [7.74, 1.018, 6.065], [6.879, 6.454, 7.208], [4.402, 2.863, 6.224], [0.426, 1.409, 7.053], [8.625, 10.075, 11.447], [3.821, 6.833, 6.497], [3.861, 0.31, 5.454], [8.8, 4.033, 13.212], [3.246, 3.141, 15.016], [8.003, 7.577, 6.88], [0.567, 2.962, 7.444], [3.082, 6.84, 7.975], [1.166, 3.854, 10.295], [7.867, 2.301, 7.052], [8.279, 9.181, 9.077], [9.19, 0.723, 5.311], [6.716, 6.516, 8.828], [3.444, 5.372, 5.87], [4.472, 10.071, 8.504], [1.948, 3.514, 6.87], [6.286, 3.963, 13.788], [4.376, 0.178, 10.013], [2.856, 9.693, 6.1], [9.084, 8.398, 13.78], [8.276, 2.149, 11.0], [3.366, 5.768, 9.15], [6.526, 8.28, 10.788], [3.934, 3.111, 16.519], [8.104, 3.951, 9.071], [0.556, 2.949, 9.062], [3.469, 4.04, 6.82], [1.689, 0.429, 13.67], [7.447, 10.14, 6.847], [5.062, 4.206, 16.873], [7.341, 4.738, 12.87], [0.64, 1.625, 15.83], [10.288, 4.59, 12.805], [7.593, 6.326, 13.1], [3.98, 4.497, 8.325], [5.157, 0.792, 7.678], [2.037, 5.212, 9.876], [6.352, 0.545, 11.796], [5.172, 1.269, 10.985], [7.414, 4.981, 6.784], [8.095, 8.792, 10.634], [10.256, 6.191, 13.066], [9.614, 5.589, 17.262], [8.685, 0.031, 20.89], [7.398, 1.728, 20.77], [9.134, 7.428, 16.312], [7.043, 1.454, 18.746], [6.101, -0.044, 20.471], [7.747, 3.634, 20.089], [0.393, 1.573, 19.477], [5.717, 2.674, 21.457], [9.516, 4.079, 15.97], [2.228, 9.257, 25.043], [8.298, 9.18, 18.634], [2.226, 2.573, 23.517], [0.48, 3.543, 20.324], [5.725, 7.822, 23.523], [7.434, 8.935, 20.45], [3.976, 6.418, 23.037], [4.104, 2.184, 19.348], [9.227, 9.253, 25.047], [7.476, 8.94, 23.23], [2.225, 1.196, 24.99], [8.961, 7.709, 21.278], [0.198, 4.237, 18.449], [3.978, -0.093, 24.614], [1.044, 3.589, 15.676], [5.112, 0.577, 18.714], [2.226, 6.447, 24.992], [0.476, 8.94, 23.227], [0.479, 6.419, 23.036], [9.914, 5.263, 20.794], [0.476, 3.69, 23.224], [5.726, 2.573, 23.517], [7.477, -0.094, 24.616], [2.224, 4.005, 25.044], [7.474, 6.42, 23.036], [2.301, 4.725, 20.05], [3.975, 1.169, 23.033], [7.477, 5.156, 24.616], [0.479, 1.168, 23.031], [9.226, 2.572, 23.517], [8.08, 9.694, 15.866], [5.728, 4.001, 25.046], [5.982, 7.752, 21.447], [3.976, 5.157, 24.618], [7.478, 1.168, 23.032], [2.087, 5.408, 18.149], [0.477, 5.156, 24.615], [9.227, 6.443, 24.99], [0.094, 0.487, 21.063], [3.977, 3.691, 23.229], [0.574, 9.232, 20.307], [9.226, 7.822, 23.521], [2.548, 3.544, 17.301], [3.979, 8.943, 23.226], [9.226, 1.192, 24.986], [6.126, 6.895, 16.407], [2.227, 7.823, 23.52], [3.95, 3.475, 20.734], [0.477, -0.093, 24.613], [5.233, 5.165, 20.062], [7.053, 8.445, 17.173], [4.578, 1.649, 16.804], [5.726, 9.251, 25.051], [2.262, 7.523, 21.346], [9.227, 4.003, 25.044], [2.12, 2.648, 21.402], [5.744, 5.742, 17.915], [0.679, 6.83, 18.764], [0.373, 7.152, 20.742], [5.727, 1.191, 24.984], [7.477, 3.691, 23.227], [5.724, 6.442, 24.992], [3.762, 3.804, 12.894], [8.996, 0.748, 17.78], [9.433, 2.409, 21.422], [1.099, 5.563, 16.372], [5.611, 9.803, 17.141], [6.273, 7.66, 19.027], [6.997, 4.516, 11.301], [1.958, 0.712, 11.548], [4.576, 0.04, 15.209], [1.75, 9.318, 18.209], [2.574, 10.28, 16.074], [3.756, 6.528, 18.256], [0.196, 9.538, 15.531], [3.757, 9.514, 19.261], [4.193, 7.536, 20.31], [7.836, 5.61, 18.266], [7.684, 2.633, 15.113], [7.605, 5.424, 20.791]]}, "run_times": ["melt and quench of 2 cells with the learned potential PET-MAD, 64 runs (162 atoms): 2,190 to 7,304 s each on 4 vCPUs (AMD EPYC, Intel Xeon).", "r²SCAN relaxation, 128 runs (162 atoms): 320 to 14,587 s each on 16 vCPUs (AMD EPYC, Intel Xeon).", "HSE06 single point, 3 runs (162 atoms): 591 to 923 s each on 16 vCPUs (AMD EPYC)."]}